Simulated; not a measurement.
{"formula": "Ba2PtAs3", "space_group": "Fmmm", "property": "orbital make-up of the electronic states", "method": {"name": "r²SCAN+rVV10, with Löwdin's projections of the states", "program": "our DFT code", "known_error": "In our tests on 61 crystals, our DFT code and VASP agreed within 0.05 eV on a centre and 1 point on a share nine times in ten, but another choice of orbitals often changes a share by 10 to 60% of itself, and typically moves a centre by 0.1 eV, or by 0.3 for an early metal's d and 0.7 for a metal's p."}, "notes": ["Our DFT code projects the states on free atoms' orbitals, made orthogonal by Löwdin's method, and our own script averages over energy, so counts and shares are approximate.", "A shell's centre is the mean energy of the middle 80% of its filled states, over all its element's atoms, and its marks are the means around their 10% and 90% points. Its count includes its share of the bonds, so a formally empty shell has one too.", "Energies are from the Fermi level, and states are counted down to −12 eV, or −17 for Ba 5p, As 4s and As 4p. A shell may have gaps between its marks, so its centre is a mean and needn't be a level. Weight in a distant band can pull a mark far out, and the centre too.", "Densities of states are of both spins, and are converged to about 5%, except beside narrow peaks and in dips. Those at the Fermi level are averaged over about 0.1 eV, so beside a steep edge they take in its tail.", "The rest of the states lies in shells that aren't named, such as most elements' outer s, or in no orbital, as between the atoms. Most metals' empty p shells aren't projected on, so their neighbours' counts and shares take in part of that weight.", "The empty d shell of Ba is projected on for the shares, and not for the counts.", "The d shell of Ba is wide enough to take in part of the neighbours' states, so its weight at the Fermi level can be too high.", "These states are calculated without spin–orbit coupling, which would split Ba 5p and Pt 5d."], "structure": {"cell": {"a": 9.371, "b": 9.346, "c": 14.862}, "sites": [["Ba", "8f", 0.25, 0.25, 0.25], ["Ba", "8h", 0, 0.2352, 0], ["Pt", "8i", 0, 0, 0.3241], ["As", "8i", 0, 0, 0.1629], ["As", "16n", 0.2187, 0, 0.4179]], "relaxed_in": "r²SCAN+rVV10", "starting_structure": "a calculated one from the Alexandria database"}, "values": {"filled_shells": {"Ba 5p": {"electrons_per_atom": 6.0, "centre_eV": -13.46, "lower_mark_eV": -13.9, "upper_mark_eV": -12.5}, "Pt 5d": {"electrons_per_atom": 9.1, "centre_eV": -3.19, "lower_mark_eV": -4.8, "upper_mark_eV": -1.3}, "As 4s": {"electrons_per_atom": 1.8, "centre_eV": -10.87, "lower_mark_eV": -13.3, "upper_mark_eV": -6.0}, "As 4p": {"electrons_per_atom": 4.0, "centre_eV": -2.95, "lower_mark_eV": -6.7, "upper_mark_eV": -0.6}}, "states_at_the_fermi_level_per_eV_per_atom": 0.43, "mean_states_per_eV_per_atom_in_ranges_from_the_fermi_level": {"−1.5 to 0 eV": 0.58, "−0.3 to 0 eV": 0.38, "0 to 0.3 eV": 0.43, "0 to 1.5 eV": 0.33}, "shares_at_the_fermi_level_percent": {"As 4p": 57, "Ba 5d": 21, "Pt 5d": 15, "As 4s": 3, "the rest": 5}, "states_at_the_fermi_level_per_eV_per_atom_of_its_element": {"Ba 5d": 0.26, "Pt 5d": 0.37, "As 4s": 0.026, "As 4p": 0.49}}, "ground_state": {"method": "r²SCAN+rVV10", "program": "our DFT code", "energy_above_hull_meV_per_atom": 77, "magnetic_order": "none"}, "notes_on_the_results": {"notes": ["Within 1.5 eV of the Fermi level the density of states, per eV and atom and averaged over about 0.1 eV, is highest (0.81) at −1.20 eV. It stays above half of that from −1.53 to −0.28 eV, which reaches beyond those 1.5 eV. Within 1.5 eV of the Fermi level it is lowest (0.18) at +0.85 eV."]}, "run_times": {"this_property": ["Our DFT code, r²SCAN+rVV10 single point with density of states, 2 runs (12 atoms, 6×6×6 k-mesh, 11×11×11 k-mesh for the density of states): 36 to 40 s each on 16 vCPUs (AMD EPYC).", "Of these, the runs added for the analysis of the shells (methods run: r²SCAN+rVV10) used 11 vCPU-minutes.", "Of these, the runs added for the analysis of the Fermi level (methods run: r²SCAN+rVV10) used 9.6 vCPU-minutes.", "A calculation may also rest on runs that weren't added for it."]}}